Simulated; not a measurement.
{"formula": "C2H2O4", "space_group": "Pbca", "property": "effective masses", "method": {"name": "r²SCAN+rVV10 without spin–orbit coupling or phonons, as the bare bands' conductivity masses, averaged over each edge's carriers at 300 K", "program": "The DFT code and BoltzTraP2 26.3.1"}, "notes": ["A carrier's mass is the harmonic mean over directions.", "The distance to the next band is the least at one k-point, among the states within 0.1 eV of the edge.", "The remaining notes are on the crystal's structure and ground state.", "In a crystal of molecules, the gap in r²SCAN+rVV10 was typically 35 to 45% narrower than by G₀W₀ in our tests."], "caution": "Some of these results are doubtful; see the notes after them.", "values": {"electron_mass_mₑ": 2.0, "electron_masses_by_direction_mₑ": {"along c": 1.2, "along a": 2.8, "along b": 3.1}, "electron_density_of_states_mass_mₑ": 2.0, "effective_density_of_conduction_states_at_300_K_per_cm3": 7.3e+19, "conduction_bottom_at": "Γ", "distance_to_the_next_conduction_band_eV": 0.14, "hole_mass_mₑ": 4.1, "hole_masses_by_direction_mₑ": {"along a": 2.9, "along b": 4.5, "along c": 6.4}, "hole_density_of_states_mass_mₑ": 3.9, "effective_density_of_valence_states_at_300_K_per_cm3": 1.9e+20, "valence_top_at": "Γ", "distance_to_the_next_valence_band_eV": 0.03}, "structure": {"cell": {"a": 6.01, "b": 7.546, "c": 6.353}, "sites": [["C", "8c", 0.0826, 0.0585, 0.0606], ["H", "8c", 0.152, 0.1943, 0.5995], ["O", "8c", 0.0422, 0.2254, 0.0293], ["O", "8c", 0.2302, 0.504, 0.6691]], "relaxed_in": "r²SCAN+rVV10", "starting_structure": "a measured one from the Crystallography Open Database"}, "ground_state": {"method": "r²SCAN+rVV10", "program": "dft", "energy_above_hull_meV_per_atom": 95, "magnetic_order": "none"}, "notes_on_the_results": {"notes": ["The remaining notes are on the crystal's structure and ground state.", "Its volume ends 8% smaller than in the measured structure from which it began. The calculation leaves out thermal and zero-point expansion."], "on_the_method": {"known_error": "We have no test on crystals of molecules or on bands as narrow as its holes', whose masses depend strongly on the functional, and whose real carriers often hop as small polarons."}}, "run_times": {"this_property": ["r²SCAN+rVV10 single point with band energies, 5 runs (32 atoms, 36 k-points): from 5 s (bands at 45 k-points) to 14 s (bands at 320 k-points) on 16 vCPUs (AMD EPYC), summing to 50 s.", "BoltzTraP2, band interpolation and Boltzmann transport (32 atoms, 8 bands, 332 irreducible k-points): 5 s on 4 vCPUs (AMD EPYC).", "Together these used 14 vCPU-minutes."]}}